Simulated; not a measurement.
{"material": "amorphous Si₆₇Ca₁₉Al₁₄ oxide", "family": "silicate glasses and oxynitrides", "design": {"base": "Si", "second": "Al", "second_percent": 14, "third": "Ca", "third_percent": 19, "fourth": null, "fourth_percent": 0, "nitrogen": 0}, "nominal_atomic_percent": {"Al": 5.11, "Ca": 6.93, "O": 63.5, "Si": 24.45}, "method": "The learned potential PET-MAD-S 1.6 cooled 6 melts of about 100 atoms (starting temperature 3900 to 4200 K) at 85 to 92 K/ps, with its pressure corrected to DFT's, to 45% of their starting temperature, and then to 300 K in a few ps. r²SCAN+rVV10 then relaxed each glass's atoms and volume at 0 K. Springs kept the hot anions from pairing. So fast a quench leaves more disorder than a real glass has, and the composition may really crystallise or unmix. VASP then calculated the cells in r²SCAN+rVV10 at one k-point, without spin. A cell counts as relaxed if no force is over 0.15 eV/Å. A learned potential proposes how the ions follow a strain or a field, and directions in which it slides are pinned. That can leave one cell's modulus a fifth too high. The moduli are Voigt's averages, an upper bound. Neighbours are counted within 1.32 times the cation's usual distance to its three nearest anions, and their means are over the cations. The mean bond length averages each kind of bond's median. The formation energy is from the elements' crystals and molecules, whose runs had their own cutoff and k-meshes, with no correction. The electrons' responses are plain r²SCAN's. The spectrum is of independent electrons on a finer mesh, with the empty bands raised by HSE06's shift. Tauc's line is fitted where α is 30,000 to 200,000 per cm, and no gap is given where it ends well below the cells' lowest transitions. The index is at 633 nm, from ε∞ in a finite field, with that spectrum's dispersion.", "check_against_measurements": {"summary": "Against measurements on dense films and bulk glasses of oxides and oxynitrides, this method's mean error, and its root-mean-square error in a change, were: density 1% low and 5% (45 cases); Young's modulus 18% low and 21% (29 cases); index 1% high and 3% (34 cases); dielectric constant κ 3% low and 37% (76 cases); Tauc gap 13% low and 23% (31 cases, and 1 with no value). Over amorphous materials of all sorts, they were 1% high and 2% for 50 bond lengths, and 1% high and 13% for 53 coordination numbers. No formation energy or thermal conductivity was compared.", "properties": {"density": {"bar": "met", "least_change_taken_as_resolved": "12%"}, "Young's modulus": {"bar": "missed, with an error in a change of 21% (23% among films), against a bar of 11% and 64% for predicting no change", "least_change_taken_as_resolved": "26%"}, "refractive index": {"bar": "missed, with an error in a change of 4.1% among films, against a bar of 3.5% and 19% for predicting no change", "least_change_taken_as_resolved": "7%"}, "dielectric constant κ": {"bar": "missed, with an error in a change of 37% (45% among films), against a bar of 15% and 90% for predicting no change", "least_change_taken_as_resolved": "57%"}, "Tauc gap": {"bar": "missed, with an error in a change of 23%, against a bar of 9% and 39% for predicting no change", "least_change_taken_as_resolved": "26%"}, "mean bond length": {"bar": "missed, with an error in a change of 2.7% among films, against a bar of 2% and 22% for predicting no change", "least_change_taken_as_resolved": "4%"}, "mean coordination number": {"bar": "missed, with an error in a change of 13% (15% among films), against a bar of 10% and 69% for predicting no change", "least_change_taken_as_resolved": "17%"}}}, "density_g_per_cm3": {"mean": 2.52, "standard_error": 0.026, "cells": 6}, "youngs_modulus_gpa": {"mean": 67.9, "standard_error": 2.838, "cells": 6}, "refractive_index": {"mean": 1.548, "standard_error": 0.006, "cells": 4}, "static_dielectric_constant": {"mean": 6.24, "standard_error": 0.309, "cells": 4}, "tauc_gap_ev": {"mean": 6.668, "standard_error": 0.029, "cells": 4}, "mean_coordination": {"mean": 4.318, "standard_error": 0.009, "cells": 6}, "mean_bond_length_angstrom": {"mean": 1.836, "standard_error": 0.002, "cells": 6}, "formation_energy_ev_per_atom": {"mean": -3.079, "standard_error": 0.003, "cells": 6}, "reuss_lower_bound_on_youngs_modulus_gpa": 61.552, "neighbours": {"Al": {"O": {"number": 4.067, "median_distance_angstrom": 1.749}}, "Ca": {"O": {"number": 5.619, "median_distance_angstrom": 2.411}}, "O": {"Al": {"number": 0.319, "median_distance_angstrom": 1.749}, "Ca": {"number": 0.616, "median_distance_angstrom": 2.411}, "Si": {"number": 1.546, "median_distance_angstrom": 1.625}}, "Si": {"O": {"number": 4.0, "median_distance_angstrom": 1.625}}}, "spectrum": {"note": "Near and below the gap it includes the defect states that so fast a quench leaves.", "photon_energy_ev": [5.7, 6.2, 6.7, 7.2, 7.7, 8.2, 8.7, 9.2, 9.7], "epsilon_2": [0.004, 0.016, 0.05, 0.106, 0.208, 0.394, 0.711, 1.123, 1.404]}, "notes_on_the_results": {"remarks": ["HSE06's highest filled and lowest empty levels at Γ, which may be a defect's, lie 5.37, 5.54, 5.37, 5.56 eV apart in the cells. It puts the six levels on each side of the gap 1.16 eV further apart, on average, than r²SCAN does.", "Tauc's line is fitted to the cells' mean r²SCAN spectrum of independent electrons, raised by that much, where α is 30,000 to 200,000 cm⁻¹. α first reaches 10,000 cm⁻¹ at 6.70 eV and 100,000 cm⁻¹ at 8.30 eV.", "The cells' own indices are 1.548, 1.538, 1.567, 1.541, and those cells' mean density is 2.526 g/cm³."]}, "run_times": ["melt and quench on the learned potential PET-MAD-S 1.6 (with VASP's single points, to correct its pressure), 6 runs (99 to 104 atoms): 7,024 to 7,631 s each on 4 vCPUs (AMD EPYC).", "r²SCAN+rVV10 relaxation in VASP, 6 runs (99 to 104 atoms): 295 to 887 s each on 16 vCPUs (AMD EPYC, Intel Xeon).", "r²SCAN response to a field in VASP, 4 runs (99 to 104 atoms): 1,024 to 2,849 s each on 16 vCPUs (AMD EPYC, Intel Xeon).", "r²SCAN+rVV10 force constants in VASP, 4 runs (99 to 104 atoms): 738 to 905 s each on 16 vCPUs (AMD EPYC).", "r²SCAN+rVV10 elastic constants in VASP, 6 runs (99 to 104 atoms): 721 to 1,342 s each on 16 vCPUs (AMD EPYC, Intel Xeon).", "HSE06 levels in VASP, 4 runs (99 to 104 atoms): 138 to 331 s each on 16 vCPUs (AMD EPYC, Intel Xeon).", "r²SCAN optical spectrum in VASP, 4 runs (99 to 104 atoms): 390 to 1,128 s each on 16 vCPUs (AMD EPYC, Intel Xeon).", "r²SCAN response to a field in VASP (again, by damped steps, as the Born charges had missed their sum rule), 2 runs (99 to 101 atoms): 2,348 to 3,181 s each on 16 vCPUs (AMD EPYC)."]}